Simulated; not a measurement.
{"series": "Responses to fields and strains: AlN with 8 X on cation sites and 8 Y on cation sites, in a cell of 48 formula units, stress-free", "what_changes": "the element X", "about": "These values are gathered from the members' own records, and the series may have further members that aren't given here. A pair of members is compared in the methods that have both. The methods disagree on it if two put it in opposite orders, each by more than any stated margin, and it's otherwise too close to tell if one is within that margin. Signs are counted likewise. A percentage is null where the mean size is within the margin. Agreement between methods doesn't show that they're right.", "quantities": [{"quantity": "the wurtzite phase's static permittivity along c", "methods_and_checks": ["DFT, for one domain at 0 K, from structures that the learned potential PET-MAD proposed. Each functional has its own relaxations. Against measurements, the static permittivity of stress-free cells in r²SCAN+rVV10 had errors of −35 to +15% (9 values) in AlN and its alloys."], "members": [{"member": "B", "r²SCAN+rVV10": 13.03, "r²SCAN": 13.17, "PBEsol": 14.15, "LDA": 13.79, "HSE06": 12.86}, {"member": "In", "r²SCAN+rVV10": 11.72, "r²SCAN": 11.77, "PBEsol": 12.46, "LDA": 12.11, "HSE06": 11.56}, {"member": "Ga", "r²SCAN+rVV10": 11.47, "r²SCAN": 11.52, "PBEsol": 12.23, "LDA": 11.92, "HSE06": 11.38}], "agreement": {"margin": 0.05, "all methods": {"on_each_member's_sign": {"agree": 3, "disagree": 0}, "on_each_pair's_order": {"agree": 3, "disagree": 0}}, "r²SCAN against r²SCAN+rVV10": {"on_each_member's_sign": {"agree": 3, "disagree": 0}, "on_each_pair's_order": {"agree": 3, "disagree": 0}, "mean_difference": 0.08, "mean_absolute_difference_as_percent_of_the_mean_size": 0.7, "mean_absolute_difference_in_changes_between_members_as_percent_of_their_mean_size": 5.8}, "PBEsol against r²SCAN+rVV10": {"on_each_member's_sign": {"agree": 3, "disagree": 0}, "on_each_pair's_order": {"agree": 3, "disagree": 0}, "mean_difference": 0.873, "mean_absolute_difference_as_percent_of_the_mean_size": 7.2, "mean_absolute_difference_in_changes_between_members_as_percent_of_their_mean_size": 24.4}, "LDA against r²SCAN+rVV10": {"on_each_member's_sign": {"agree": 3, "disagree": 0}, "on_each_pair's_order": {"agree": 3, "disagree": 0}, "mean_difference": 0.533, "mean_absolute_difference_as_percent_of_the_mean_size": 4.4, "mean_absolute_difference_in_changes_between_members_as_percent_of_their_mean_size": 23.7}, "HSE06 against r²SCAN+rVV10": {"on_each_member's_sign": {"agree": 3, "disagree": 0}, "on_each_pair's_order": {"agree": 3, "disagree": 0}, "mean_difference": -0.14, "mean_absolute_difference_as_percent_of_the_mean_size": 1.2, "mean_absolute_difference_in_changes_between_members_as_percent_of_their_mean_size": 5.1}}}, {"quantity": "the wurtzite phase's e33, in C/m²", "methods_and_checks": ["DFT, for one domain at 0 K, from structures that the learned potential PET-MAD proposed. Each functional has its own relaxations. Against measurements, the constants e of stress-free cells in r²SCAN+rVV10 had errors of −13 to +24% (14 values) in AlN and its alloys."], "members": [{"member": "B", "r²SCAN+rVV10": 1.82, "r²SCAN": 1.75, "PBEsol": 1.98, "LDA": 2.03, "HSE06": 1.86}, {"member": "In", "r²SCAN+rVV10": 1.65, "r²SCAN": 1.6, "PBEsol": 1.69, "LDA": 1.75, "HSE06": 1.66}, {"member": "Ga", "r²SCAN+rVV10": 1.67, "r²SCAN": 1.62, "PBEsol": 1.76, "LDA": 1.82, "HSE06": 1.7}], "agreement": {"margin": 0.015, "all methods": {"on_each_member's_sign": {"agree": 3, "disagree": 0}, "on_each_pair's_order": {"agree": 3, "disagree": 0}}, "r²SCAN against r²SCAN+rVV10": {"on_each_member's_sign": {"agree": 3, "disagree": 0}, "on_each_pair's_order": {"agree": 3, "disagree": 0}, "mean_difference": -0.0567, "mean_absolute_difference_as_percent_of_the_mean_size": 3.3, "mean_absolute_difference_in_changes_between_members_as_percent_of_their_mean_size": 11.8}, "PBEsol against r²SCAN+rVV10": {"on_each_member's_sign": {"agree": 3, "disagree": 0}, "on_each_pair's_order": {"agree": 3, "disagree": 0}, "mean_difference": 0.0967, "mean_absolute_difference_as_percent_of_the_mean_size": 5.6, "mean_absolute_difference_in_changes_between_members_as_percent_of_their_mean_size": 70.6}, "LDA against r²SCAN+rVV10": {"on_each_member's_sign": {"agree": 3, "disagree": 0}, "on_each_pair's_order": {"agree": 3, "disagree": 0}, "mean_difference": 0.153, "mean_absolute_difference_as_percent_of_the_mean_size": 8.9, "mean_absolute_difference_in_changes_between_members_as_percent_of_their_mean_size": 64.7}, "HSE06 against r²SCAN+rVV10": {"on_each_member's_sign": {"agree": 3, "disagree": 0}, "on_each_pair's_order": {"agree": 3, "disagree": 0}, "mean_difference": 0.0267, "mean_absolute_difference_as_percent_of_the_mean_size": 1.6, "mean_absolute_difference_in_changes_between_members_as_percent_of_their_mean_size": 17.6}}}, {"quantity": "the wurtzite phase's d33 with its plane clamped, in pm/V", "methods_and_checks": ["DFT, for one domain at 0 K, from structures that the learned potential PET-MAD proposed. Each functional has its own relaxations. Against measurements, the constants d of stress-free cells in r²SCAN+rVV10 had errors of −22 to +28% (9 values) in AlN and its alloys."], "members": [{"member": "B", "r²SCAN+rVV10": 6.33, "r²SCAN": 6.2, "PBEsol": 7.38, "LDA": 7.17, "HSE06": 6.55}, {"member": "In", "r²SCAN+rVV10": 6.0, "r²SCAN": 5.83, "PBEsol": 6.59, "LDA": 6.5, "HSE06": 6.03}, {"member": "Ga", "r²SCAN+rVV10": 5.67, "r²SCAN": 5.52, "PBEsol": 6.49, "LDA": 6.4, "HSE06": 5.83}], "agreement": {"margin": 0.05, "all methods": {"on_each_member's_sign": {"agree": 3, "disagree": 0}, "on_each_pair's_order": {"agree": 3, "disagree": 0}}, "r²SCAN against r²SCAN+rVV10": {"on_each_member's_sign": {"agree": 3, "disagree": 0}, "on_each_pair's_order": {"agree": 3, "disagree": 0}, "mean_difference": -0.15, "mean_absolute_difference_as_percent_of_the_mean_size": 2.5, "mean_absolute_difference_in_changes_between_members_as_percent_of_their_mean_size": 6.1}, "PBEsol against r²SCAN+rVV10": {"on_each_member's_sign": {"agree": 3, "disagree": 0}, "on_each_pair's_order": {"agree": 3, "disagree": 0}, "mean_difference": 0.82, "mean_absolute_difference_as_percent_of_the_mean_size": 13.7, "mean_absolute_difference_in_changes_between_members_as_percent_of_their_mean_size": 69.7}, "LDA against r²SCAN+rVV10": {"on_each_member's_sign": {"agree": 3, "disagree": 0}, "on_each_pair's_order": {"agree": 3, "disagree": 0}, "mean_difference": 0.69, "mean_absolute_difference_as_percent_of_the_mean_size": 11.5, "mean_absolute_difference_in_changes_between_members_as_percent_of_their_mean_size": 51.5}, "HSE06 against r²SCAN+rVV10": {"on_each_member's_sign": {"agree": 3, "disagree": 0}, "on_each_pair's_order": {"agree": 3, "disagree": 0}, "mean_difference": 0.137, "mean_absolute_difference_as_percent_of_the_mean_size": 2.3, "mean_absolute_difference_in_changes_between_members_as_percent_of_their_mean_size": 28.8}}}, {"quantity": "the wurtzite phase's thickness coupling kt², in %", "methods_and_checks": ["DFT, for one domain at 0 K, from structures that the learned potential PET-MAD proposed. Each functional has its own relaxations. Against measurements, the coupling of stress-free cells in r²SCAN+rVV10 had errors of −4 to +94% (7 values) in AlN and its alloys."], "members": [{"member": "B", "r²SCAN+rVV10": 9.1, "r²SCAN": 8.5, "PBEsol": 10.4, "LDA": 10.7, "HSE06": 9.7}, {"member": "In", "r²SCAN+rVV10": 8.7, "r²SCAN": 8.2, "PBEsol": 9.2, "LDA": 9.6, "HSE06": 8.9}, {"member": "Ga", "r²SCAN+rVV10": 8.5, "r²SCAN": 8.1, "PBEsol": 9.5, "LDA": 9.9, "HSE06": 8.9}], "agreement": {"margin": 0.15, "all methods": {"on_each_member's_sign": {"agree": 3, "disagree": 0}, "on_each_pair's_order": {"agree": 2, "disagree": 1}}, "r²SCAN against r²SCAN+rVV10": {"on_each_member's_sign": {"agree": 3, "disagree": 0}, "on_each_pair's_order": {"agree": 2, "disagree": 0, "too_close_to_tell": 1}, "mean_difference": -0.5, "mean_absolute_difference_as_percent_of_the_mean_size": 5.7, "mean_absolute_difference_in_changes_between_members_as_percent_of_their_mean_size": 33.3}, "PBEsol against r²SCAN+rVV10": {"on_each_member's_sign": {"agree": 3, "disagree": 0}, "on_each_pair's_order": {"agree": 2, "disagree": 1}, "mean_difference": 0.933, "mean_absolute_difference_as_percent_of_the_mean_size": 10.6, "mean_absolute_difference_in_changes_between_members_as_percent_of_their_mean_size": 133.3}, "LDA against r²SCAN+rVV10": {"on_each_member's_sign": {"agree": 3, "disagree": 0}, "on_each_pair's_order": {"agree": 2, "disagree": 1}, "mean_difference": 1.3, "mean_absolute_difference_as_percent_of_the_mean_size": 14.8, "mean_absolute_difference_in_changes_between_members_as_percent_of_their_mean_size": 116.7}, "HSE06 against r²SCAN+rVV10": {"on_each_member's_sign": {"agree": 3, "disagree": 0}, "on_each_pair's_order": {"agree": 2, "disagree": 0, "too_close_to_tell": 1}, "mean_difference": 0.4, "mean_absolute_difference_as_percent_of_the_mean_size": 4.6, "mean_absolute_difference_in_changes_between_members_as_percent_of_their_mean_size": 66.7}}}, {"quantity": "the wurtzite phase's C33, in GPa", "methods_and_checks": ["DFT, for one domain at 0 K, from structures that the learned potential PET-MAD proposed. Each functional has its own relaxations. Against measurements, the stiffness of stress-free cells in r²SCAN+rVV10 had errors of −16 to +14% (19 values) in AlN and its alloys."], "members": [{"member": "B", "r²SCAN+rVV10": 287.0, "r²SCAN": 282.0, "PBEsol": 268.0, "LDA": 284.0, "HSE06": 283.0}, {"member": "In", "r²SCAN+rVV10": 276.0, "r²SCAN": 275.0, "PBEsol": 257.0, "LDA": 270.0, "HSE06": 275.0}, {"member": "Ga", "r²SCAN+rVV10": 294.0, "r²SCAN": 293.0, "PBEsol": 271.0, "LDA": 284.0, "HSE06": 291.0}], "agreement": {"margin": 1.5, "all methods": {"on_each_member's_sign": {"agree": 3, "disagree": 0}, "on_each_pair's_order": {"agree": 2, "disagree": 0, "too_close_to_tell": 1}}, "r²SCAN against r²SCAN+rVV10": {"on_each_member's_sign": {"agree": 3, "disagree": 0}, "on_each_pair's_order": {"agree": 3, "disagree": 0}, "mean_difference": -2.33, "mean_absolute_difference_as_percent_of_the_mean_size": 0.8, "mean_absolute_difference_in_changes_between_members_as_percent_of_their_mean_size": 22.2}, "PBEsol against r²SCAN+rVV10": {"on_each_member's_sign": {"agree": 3, "disagree": 0}, "on_each_pair's_order": {"agree": 3, "disagree": 0}, "mean_difference": -20.3, "mean_absolute_difference_as_percent_of_the_mean_size": 7.1, "mean_absolute_difference_in_changes_between_members_as_percent_of_their_mean_size": 22.2}, "LDA against r²SCAN+rVV10": {"on_each_member's_sign": {"agree": 3, "disagree": 0}, "on_each_pair's_order": {"agree": 2, "disagree": 0, "too_close_to_tell": 1}, "mean_difference": -6.33, "mean_absolute_difference_as_percent_of_the_mean_size": 2.2, "mean_absolute_difference_in_changes_between_members_as_percent_of_their_mean_size": 38.9}, "HSE06 against r²SCAN+rVV10": {"on_each_member's_sign": {"agree": 3, "disagree": 0}, "on_each_pair's_order": {"agree": 3, "disagree": 0}, "mean_difference": -2.67, "mean_absolute_difference_as_percent_of_the_mean_size": 0.9, "mean_absolute_difference_in_changes_between_members_as_percent_of_their_mean_size": 16.7}}}]}